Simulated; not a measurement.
{"formula": "Li5Pt2H9", "space_group": "I4/mcm", "property": "relaxed structure and formation energy", "method": {"name": "r²SCAN", "program": "dft", "known_error": "On compounds other than oxides and halides in our tests, it missed measured formation enthalpies by 0.06 eV per atom and volumes by 1.6% on average. Its competing phases and elements may have used any of our builds. Put on one zero, their energies agreed within 0.13 meV per atom in nine of ten, but about one magnetic run in fifty ended in another state."}, "notes": ["A learned potential took the relaxation's first steps, and DFT finished it. No distortion of lower symmetry was looked for, except any that an order of spins or orbitals brings, so the crystal may be unstable against one.", "The values with spin–orbit coupling rest on a further run, with no atom moved. All the others leave it out.", "The hull is built from a list of measured and predicted phases of these elements, in the same method. Most of those were relaxed by a learned potential and then loosely by DFT, which in a few left the potential's cell as it was.", "In our tests the cohesive energies of 22 transition metals missed by 0.4 eV per atom on average, and a compound carries its elements' errors in proportion.", "The formation energy leaves out zero-point energy, which matters with so much hydrogen.", "A label such as Li1 counts that element's sites, in the structure's order.", "The formation energy is relative to bcc Li, fcc Pt and H₂ molecules.", "Our list of phases has no other structure of this formula, so none was compared."], "caution": "Some of these results are doubtful; see the notes after them.", "values": {"formation_energy_eV_per_atom": -0.481, "energy_above_hull_meV_per_atom": 4, "cohesive_energy_eV_per_atom": 3.0, "band_gap_eV": 0.15, "gap_is_direct": false, "least_direct_gap_eV": 1.11, "density_g_per_cm3": 4.93, "volume_Å3_per_atom": 9.14, "magnetic_order": "none", "formation_energy_with_spin_orbit_eV_per_atom": -0.478, "band_gap_with_spin_orbit_eV": 0.17, "least_direct_gap_with_spin_orbit_eV": 1.12, "dimensions_of_bonding": 3, "is_polar": false, "nearest_neighbours_Å": {"Pt–H": 1.64, "Li–H": 2.12}, "neighbours": {"Li1": "8 H at 2.30 Å [LiH₈ cube]", "Li2": "7 H at 2.12 to 2.40 Å", "Pt": "5 H (4 at 1.64 and 1 at 1.86 Å)", "H1": "2 Pt at 1.86 Å (180° apart) and 4 Li at 2.20 Å", "H2": "1 Pt at 1.64 Å and 4 Li at 2.12 to 2.40 Å"}, "shortest_distances_of_other_pairs_Å": {"Li–Pt": 2.64, "Li–Li": 2.68, "Pt–Pt": 3.71}, "lowest_mixture_of_other_formulas": [{"formula": "Li2PtH4", "space_group": "P4/mmm", "share_of_atoms": 0.875, "formation_energy_eV_per_atom": -0.488, "structure_is_from": "our own calculations"}, {"formula": "LiH", "space_group": "Fm-3m", "share_of_atoms": 0.125, "formation_energy_eV_per_atom": -0.468, "structure_is_from": "the Materials Project"}], "energy_above_that_mixture_meV_per_atom": 4}, "structure": {"cell": {"a": 8.314, "c": 8.465}, "sites": [["Li", "4c", 0, 0, 0], ["Li", "16l", 0.149, 0.649, 0.1581], ["Pt", "8h", 0.3421, 0.8421, 0], ["H", "4d", 0, 0.5, 0], ["H", "32m", 0.0743, 0.2283, 0.1353]], "relaxed_in": "r²SCAN", "before_relaxation": {"source": "a calculated one from the Materials Project", "space_group": "I4/mcm", "cell": {"a": 8.287, "c": 8.451}, "sites": [["Li", "4c", 0, 0, 0], ["Li", "16l", 0.1488, 0.6488, 0.1586], ["Pt", "8h", 0.342, 0.842, 0], ["H", "4d", 0, 0.5, 0], ["H", "32m", 0.0743, 0.2274, 0.1357]]}}, "notes_on_the_results": {"notes": ["With a gap as narrow as this crystal's, r²SCAN can put the wrong valley lowest, as it does in Ge.", "Through its 8 H, Li1 shares edges with 8 Li and 4 Pt, and corners with 8 Li. Through its 7 H, Li2 shares a face with 1 Li, edges with 4 Li and 4 Pt, and corners with 9 Li. Through its 5 H, Pt shares edges with 10 Li, and a corner with 1 Pt (Pt–H–Pt 180°).", "The relaxed crystal is itself among the listed phases, one from the Materials Project, and the Materials Project or the COD lists a sample in its space group.", "No moments survive from a start with parallel spins.", "The band gap is indirect, from the zone-boundary point k = (0, 0, 1) to Γ. The least direct gap lies at Γ. Here k is in the reciprocal axes of the conventional cell.", "In r²SCAN, a gap as narrow as this crystal's is often half the real one, or less."]}, "run_times": {"relaxation_and_ground_state": ["The learned potential PET-MAD, first guess at the structure, which DFT may not use (32 atoms): 8 s on 4 vCPUs (AMD EPYC).", "r²SCAN single point, 4 runs (32 atoms): from 9 s (45 k-points) to 14 s (45 k-points, spin-polarised, light settings) on 4 vCPUs (AMD EPYC), summing to 47 s.", "r²SCAN single point (32 atoms, 6×6×6 k-mesh): 5 s on 16 vCPUs (AMD EPYC).", "r²SCAN relaxation, 2 runs (32 atoms, 5×5×5 k-mesh): 8 s (7 steps) and 9 s (2 steps) on 16 vCPUs (AMD EPYC).", "r²SCAN single point with band energies (32 atoms, 72 k-points, bands at 60 k-points): 12 s on 16 vCPUs (AMD EPYC).", "r²SCAN single point with band energies (32 atoms, 72 k-points, bands at 6 k-points): 10 s on 4 vCPUs (AMD EPYC).", "r²SCAN+SOC single point with band energies (32 atoms, 45 k-points, bands at 9 k-points): 8 s on 16 vCPUs (AMD EPYC).", "Together these used 16 vCPU-minutes."]}}